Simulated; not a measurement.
{"formula": "Cu2ZnSnSe4", "space_group": "I-42m", "property": "relaxed structure and ground state", "method": {"name": "vdW-DF2", "program": "VASP 6.6.1", "in_general": "The crystal is relaxed with density functional theory in VASP, a plane-wave PAW code, using vdW-DF2, a nonlocal van der Waals functional, with spin. DFT starts from a learned potential's guess (PET-MAD or PET-OMat) where that lies near the starting structure, and from the starting structure too where the guess goes far. A few collinear magnetic orders are tried wherever a moment survives, and the relaxation keeps the starting symmetry unless such an order lowers it. All this is at 0 K, for perfectly ordered crystals, without zero-point energy, spin–orbit coupling or a Hubbard U. VASP gives the energies, forces and stresses, and our own optimiser moves the atoms and the cell, with the stress corrected for the finite cutoff."}, "values": {"volume_Å3_per_atom": 26.41, "density_g_per_cm3": 4.93, "formation_energy_eV_per_atom": -0.418, "band_gap_eV": 0.0, "magnetic_order": "none"}, "structure": {"cell": {"a": 5.956, "c": 11.913}, "sites": [["Cu", "4d", 0, 0.5, 0.25], ["Zn", "2a", 0, 0, 0], ["Sn", "2b", 0, 0, 0.5], ["Se", "8i", 0.2409, 0.2409, 0.1342]], "relaxed_in": "vdW-DF2", "starting_structure": "a calculated one from the Materials Project", "before_relaxation": {"space_group": "I-42m", "cell": {"a": 5.758, "c": 11.521}, "sites": [["Cu", "4d", 0, 0.5, 0.25], ["Zn", "2a", 0, 0, 0], ["Sn", "2b", 0, 0, 0.5], ["Se", "8i", 0.2409, 0.2409, 0.1352]]}}, "notes_on_the_results": {"notes": ["Relaxed Cu₂ZnSnSe₄: space group I-42m, 8 atoms in the primitive cell, 26.41 Å³ per atom, 4.93 g/cm³", "Neighbours: Cu has 4 Se at 2.52 Å [CuSe₄ tetrahedron, angles 107 to 114°]. Zn has 4 Se at 2.58 Å [ZnSe₄ tetrahedron, angles 104 to 113°]. Sn has 4 Se at 2.71 Å [SnSe₄ tetrahedron]. Se has 2 Cu at 2.52 Å, 1 Zn at 2.58 Å and 1 Sn at 2.71 Å.", "Formation energy: −0.418 eV per atom, from fcc Cu (space group Fm-3m), hcp Zn (space group P6_3/mmc), grey Sn (space group Fd-3m) and trigonal Se (space group P3_121).", "Magnetism: no moments. No lower state came from starting with parallel spins.", "Band gap (vdW-DF2): none, as the valence and conduction bands overlap, by at least 0.23 eV. The density of states at the Fermi level, averaged over about 0.1 eV, is 0.12 per eV per atom."], "on_the_method": {"caveats": ["This is the stannite ordering. Neutron studies find the kesterite ordering, with Cu and Zn partly mixed."]}}, "run_times": {"this_calculation": ["VASP, vdW-DF2 single point, 4 runs (8 atoms): from 44 s (32 k-points, spin-polarised, light settings) to 78 s (245 k-points) on 16 vCPUs (Intel Xeon), summing to 4.0 min.", "The learned potential PET-OMat, finite-difference Hessian to precondition DFT's relaxation (8 atoms): 17 s on 4 vCPUs (AMD EPYC).", "VASP, vdW-DF2 relaxation (8 atoms, 5×5×5 k-mesh, 4 steps): 2.6 min on 16 vCPUs (AMD EPYC).", "VASP, vdW-DF2 single point with band energies (8 atoms, 200 k-points, bands at 277 k-points): 3.8 min on 16 vCPUs (AMD EPYC).", "Together these used 2.8 vCPU-hours."]}}